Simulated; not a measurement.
{"formula": "Sr3Au3Al2", "space_group": "Cmcm", "property": "Mössbauer parameters", "of": {"nucleus": "197Au"}, "method": {"name": "r²SCAN", "program": "dft", "known_error": "Those of linear gold(I) were 11 to 38% too small, and those of square-planar gold(III) up to 1.9 mm/s off, most of all where the measured one is near zero."}, "notes": ["Spin–orbit coupling is left out, which can move the gradients at and beside Au. In our tests it moved some heavy elements' by next to nothing, and Bi's in Bi₂Se₃ by over half.", "The line was fitted to shifts from −1.47 to +2.45 mm/s, so one outside that range may be further off."], "values": {"sites": {"Au1": {"isomer_shift_mm_per_s": null, "quadrupole_splitting_mm_per_s": -3.55, "Vzz_1e21_V_per_m2": -32.2, "asymmetry": 0.47, "Vzz_axis": "along c"}, "Au2": {"isomer_shift_mm_per_s": null, "quadrupole_splitting_mm_per_s": -2.65, "Vzz_1e21_V_per_m2": -22.9, "asymmetry": 0.76, "Vzz_axis": "along a"}}}, "structure": {"cell": {"a": 4.605, "b": 11.757, "c": 15.242}, "sites": [["Sr", "4c", 0, 0.1278, 0.25], ["Sr", "8f", 0, 0.4213, 0.107], ["Au", "4c", 0, 0.8127, 0.25], ["Au", "8f", 0, 0.1282, 0.0423], ["Al", "8f", 0, 0.2846, 0.5872]], "relaxed_in": "r²SCAN", "starting_structure": "a calculated one from the Alexandria database"}, "ground_state": {"method": "r²SCAN", "program": "dft", "energy_above_hull_meV_per_atom": 32, "magnetic_order": "none"}, "notes_on_the_results": {"notes": ["The parameters are for atoms at rest. Velocities are for the γ ray of 77.3 keV. The splitting has the sign of eQVzz, for the ground level's tabulated quadrupole moment Q of +547 mb (Stone, IAEA, INDC(NDS)-0833, 2021). A site's number counts its element's sites in the structure's order.", "At Au1 the isomer shift comes out as +5.95 mm/s.", "At Au2 the isomer shift comes out as +5.71 mm/s.", "By Löwdin's projections in the DFT code, Au1's d orbitals hold 9.65 electrons, and dxy + dx²−y² − (dxz + dyz)/2 − dz² is +0.05, with z along the axis of Vzz; Au2's d orbitals hold 9.62 electrons, and dxy + dx²−y² − (dxz + dyz)/2 − dz² is +0.03, with z along the axis of Vzz. These counts move charge from anions to cations, so they compare only between sites with like neighbours, and to about 0.03 electron. A positive imbalance makes Vzz more positive, but uneven p orbitals, which aren't counted, often outweigh it.", "The isomer shift is against a source in Pt, from the density at the nucleus by a straight line that is fitted to the measured shifts of 12 sites. It misses those by nearly a fifth of their range, so the shift isn't given as a value."]}, "run_times": {"this_property": ["r²SCAN single point with electric field gradients (16 atoms, 480 k-points): 48 s on 4 vCPUs (AMD EPYC).", "r²SCAN single point with electric field gradients on a coarser k-mesh as a check (16 atoms, 288 k-points): 85 s on 4 vCPUs (Intel Xeon).", "r²SCAN single point (16 atoms, 288 k-points): 25 s on 16 vCPUs (AMD EPYC).", "Together these used 16 vCPU-minutes."]}}